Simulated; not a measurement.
{"formula": "Zr3CN2", "space_group": "Immm", "property": "phonon spectrum", "method": {"name": "harmonic phonons by finite displacements in r²SCAN", "program": "The DFT code for the forces and phonopy 4.13 for the dynamical matrices, with our own scripts for the force constants, their interpolation and the sums", "known_error": "In our tests on crystals that r²SCAN makes metals without moments, the entropy at 298 K was typically 2% from the measured one and at worst 13% too low (13 crystals), the highest optical frequency at Γ, without any longitudinal shift, typically 4% and at worst 14% (14), and the zone's boundary wasn't tested. Those tests had phonopy's usual interpolation, and not this one, which hasn't been tested against measurement. It's least sure for the softest sound waves, which it can make too stiff or too soft, and so for the displacements, above all in layers, chains or molecules."}, "notes": ["The force constants are from frozen waves at 12 distinct wavevectors, on a superlattice that is at least 11 Å across.", "The electrons are smeared by 0.15 eV, which weakens any anomaly that comes from the Fermi surface.", "The sums over the modes are given whether or not the crystal survives to each temperature, and leave out anharmonicity, thermal expansion and the electrons' part.", "The k-points can move a metal's low modes far: in our tests a denser mesh raised one by half in one metal, and made a large imaginary one real in another.", "An instability that the Fermi surface causes between the calculated wavevectors could be missed, as could a weak one to a uniform strain.", "The Debye temperature is that of a Debye spectrum with the same mean frequency, and can lie far from the usual one, which rests on the sound waves.", "Wavevectors q are in the reciprocal axes of the conventional cell."], "values": {"has_imaginary_modes": false, "highest_frequency_cm-1": 609, "optical_frequencies_at_gamma_cm-1": [180, 184, 222, 226, 233, 236, 440, 442, 459, 470, 471, 476, 566, 572, 574], "frequencies_at_zone_boundary_cm-1": {"q = (0, 0, 1)": [114, 142, 145, 152, 190, 211, 212, 224, 250, 426, 435, 451, 465, 473, 480, 554, 557, 563], "q = (0, 1/2, 1/2)": [138, 143, 152, 159, 172, 181, 207, 223, 271, 437, 452, 463, 463, 477, 484, 566, 566, 596], "q = (1/2, 1/2, 0)": [150, 163, 165, 186, 214, 221, 238, 247, 272, 456, 458, 469, 473, 479, 488, 562, 576, 609], "q = (1/2, 0, 1/2)": [160, 174, 198, 207, 211, 214, 241, 241, 250, 430, 443, 446, 461, 462, 475, 549, 549, 593]}, "dispersion_cm-1": {"(ζ, 0, 0)": {"ζ = 0": [0, 0, 0, 180, 184, 222, 226, 233, 236, 440, 442, 459, 470, 471, 476, 566, 572, 574], "ζ = 1/4*": [107, 119, 176, 189, 192, 227, 233, 240, 241, 447, 453, 453, 461, 470, 474, 558, 563, 565], "ζ = 1/2": [151, 197, 202, 207, 207, 214, 237, 243, 247, 432, 445, 451, 453, 470, 478, 549, 551, 588], "ζ = 3/4*": [158, 166, 180, 184, 197, 203, 212, 228, 246, 444, 446, 448, 450, 453, 472, 550, 556, 558], "ζ = 1": [114, 142, 145, 152, 190, 211, 212, 224, 250, 426, 435, 451, 465, 473, 480, 554, 557, 563]}, "(0, ζ, 0)": {"ζ = 0": [0, 0, 0, 180, 184, 222, 226, 233, 236, 440, 442, 459, 470, 471, 476, 566, 572, 574], "ζ = 1/4*": [80, 80, 133, 172, 180, 180, 205, 249, 251, 449, 452, 464, 465, 466, 480, 570, 570, 578], "ζ = 1/2": [134, 152, 153, 156, 165, 174, 194, 247, 253, 437, 453, 459, 463, 479, 481, 565, 575, 582], "ζ = 3/4*": [128, 129, 156, 156, 198, 200, 230, 232, 241, 441, 448, 451, 460, 464, 477, 560, 562, 565], "ζ = 1": [114, 142, 145, 152, 190, 211, 212, 224, 250, 426, 435, 451, 465, 473, 480, 554, 557, 563]}, "(0, 0, ζ)": {"ζ = 0": [0, 0, 0, 180, 184, 222, 226, 233, 236, 440, 442, 459, 470, 471, 476, 566, 572, 574], "ζ = 1/4*": [40, 44, 69, 165, 197, 213, 225, 238, 242, 436, 442, 458, 469, 472, 482, 564, 571, 573], "ζ = 1/2": [79, 80, 126, 151, 197, 206, 223, 244, 245, 430, 439, 457, 467, 472, 487, 559, 567, 569], "ζ = 3/4*": [104, 115, 144, 168, 176, 211, 216, 235, 248, 426, 436, 453, 465, 472, 484, 555, 561, 564], "ζ = 1": [114, 142, 145, 152, 190, 211, 212, 224, 250, 426, 435, 451, 465, 473, 480, 554, 557, 563]}}, "density_of_states": {"bin_width_cm-1": 40, "percent_of_modes": [0, 0, 2, 8, 16, 14, 9, 0, 0, 0, 1, 29, 3, 4, 12, 0]}, "mean_frequency_cm-1": 346, "mean_frequency_by_element_cm-1": {"Zr": 199, "C": 559, "N": 458}, "debye_temperature_of_the_mean_frequency_K": 663, "widest_gap_cm-1": 154, "branch_groups": [{"branches": 9, "range_cm-1": [0, 272], "kinetic_energy_percent": {"Zr": 99}}, {"branches": 6, "range_cm-1": [426, 489], "kinetic_energy_percent": {"N": 97}}, {"branches": 3, "range_cm-1": [549, 609], "kinetic_energy_percent": {"C": 96}}], "zero_point_energy_meV_per_atom": 64.3, "vibrational_free_energy_meV_per_atom": {"50 K": 64, "100 K": 63, "200 K": 55, "298 K": 40, "600 K": -43, "1000 K": -209}, "vibrational_entropy_J_per_K_mol_atoms": {"50 K": 0.6, "100 K": 3.6, "200 K": 11.4, "298 K": 18.4, "600 K": 33.6, "1000 K": 45.8}, "isochoric_heat_capacity_J_per_K_mol_atoms": {"50 K": 1.9, "100 K": 7.4, "200 K": 15.4, "298 K": 19.5, "600 K": 23.3, "1000 K": 24.3}, "isochoric_specific_heat_at_298_K_J_per_g_K": 0.372, "mean_on_site_force_constant_N_per_m": {"Zr": 230, "C": 223, "N": 175}, "rms_displacement_along_one_axis_at_298_K_Å": {"Zr": 0.052, "C": 0.059, "N": 0.062}, "rms_displacement_along_one_axis_at_0_K_Å": {"Zr": 0.032, "C": 0.051, "N": 0.052}, "rms_displacement_by_axis_at_298_K_Å": {"Zr": {"a": 0.052, "b": 0.052, "c": 0.052}, "C": {"a": 0.059, "b": 0.059, "c": 0.06}, "N": {"a": 0.062, "b": 0.061, "c": 0.062}}}, "structure": {"cell": {"a": 3.273, "b": 4.622, "c": 9.837}, "sites": [["Zr", "2a", 0, 0, 0], ["Zr", "4i", 0, 0, 0.3359], ["C", "2d", 0.5, 0, 0.5], ["N", "4j", 0.5, 0, 0.1656]], "relaxed_in": "r²SCAN", "starting_structure": "a calculated one from the Alexandria database"}, "ground_state": {"method": "r²SCAN", "program": "dft", "energy_above_hull_meV_per_atom": 0, "magnetic_order": "none"}, "notes_on_the_results": {"notes": ["For the interpolation, each force constant is shared among its pair's periodic images, with weights that fall as the seventh power of their distance, and the shares are then adjusted to meet Born and Huang's conditions of rotational invariance and zero stress. That leaves the modes at the superlattice's own wavevectors as they were calculated.", "The zone's boundary is listed only where a wave doubles the cell. The softest mode there has 97% of its kinetic energy on Zr, and moves the atoms mostly along a. Zr moves furthest.", "The dispersion's lines are in the reciprocal axes of the conventional cell, and run from Γ up to the wave that doubles the primitive cell. A point with * is interpolated, which is least sure for the lowest branches, and can make a real mode imaginary, or an imaginary one real."]}, "run_times": {"this_property": ["r²SCAN single point (6 atoms, 1,536 k-points): 20 s on 4 vCPUs (Intel Xeon).", "r²SCAN single point, 62 runs: from 16 s (6 atoms, 1,536 k-points) to 2.4 min (24 atoms, 384 k-points) on 16 vCPUs (Intel Xeon), summing to 67 min.", "phonopy, phonon spectrum and thermal properties from given force constants (6 atoms): 2 s on 4 vCPUs (AMD EPYC).", "phonopy, phonon spectrum and thermal properties from given force constants (6 atoms): 5 s on 1 vCPU (Intel Xeon).", "phonopy, phonon density of states from given force constants (6 atoms): 2 s on 1 vCPU (Intel Xeon).", "phonopy, phonon dispersion from given force constants (6 atoms): 1 s on 1 vCPU (Intel Xeon).", "Together these used 18 vCPU-hours."]}}